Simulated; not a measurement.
{"formula": "La2ZrPt3Ge4", "space_group": "P-4m2", "property": "plasma frequency and Fermi velocity", "method": {"name": "r²SCAN", "program": "The DFT code and BoltzTraP2 26.3.1", "known_error": "In our tests on 28 metals, its plasma frequencies missed the measured ones by 13% in the median and were mostly too high, most of all in the magnets Fe and FeSn, at 1.7 and 2.6 times the measured."}, "notes": ["BoltzTraP2 interpolated the bands from 654 irreducible k-points. The sums over the Fermi surface are at 300 K, without spin–orbit coupling. The plasma frequency is Drude's, unscreened. All electrons are taken to have one mean free path λ, which isn't calculated. Correlations that make electrons heavier are left out."], "values": {"plasma_frequency_eV": 3.05, "rms_fermi_velocity_1e5_m_per_s": 4.19, "resistivity_times_mean_free_path_1e-16_ohm_m2": 26.6, "lowest_plasma_frequency_eV": 1.05, "highest_plasma_frequency_eV": 3.67, "resistivity_times_mean_free_path_along_best_axis_1e-16_ohm_m2": 19.1, "resistivity_times_mean_free_path_along_worst_axis_1e-16_ohm_m2": 119}, "structure": {"cell": {"a": 4.333, "c": 10.855}, "sites": [["La", "2g", 0, 0.5, 0.2664], ["Zr", "1a", 0, 0, 0], ["Pt", "1b", 0.5, 0.5, 0], ["Pt", "2g", 0, 0.5, 0.617], ["Ge", "1c", 0.5, 0.5, 0.5], ["Ge", "1d", 0, 0, 0.5], ["Ge", "2g", 0, 0.5, 0.8506]], "relaxed_in": "r²SCAN", "starting_structure": "a calculated one from the Alexandria database"}, "ground_state": {"method": "r²SCAN", "program": "dft", "energy_above_hull_meV_per_atom": 71, "magnetic_order": "none"}, "notes_on_the_results": {"notes": ["The plasma frequency is 3.67 eV in the ab plane and 1.05 along c, with a root mean square of 3.05. On their own k-mesh, these sums have 0.41 states per eV and atom at the Fermi level.", "The resistivity times λ is 19.1 × 10⁻¹⁶ Ω m² in the ab plane and 119 along c, with a harmonic mean of 26.6."]}, "run_times": {"this_property": ["r²SCAN single point with band energies (10 atoms, 256 k-points, bands at 50 k-points): 34 s on 4 vCPUs (AMD EPYC).", "r²SCAN single point with band energies, 6 runs (10 atoms, 256 k-points): from 13 s (bands at 105 k-points) to 33 s (bands at 320 k-points) on 16 vCPUs (AMD EPYC), summing to 2.6 min.", "BoltzTraP2, band interpolation and Boltzmann transport, 4 runs (10 atoms, 6 bands): from 4 s (50 irreducible k-points) to 7 s (654 irreducible k-points) on 4 vCPUs (Intel Xeon), summing to 20 s.", "Together these used 45 vCPU-minutes."]}}